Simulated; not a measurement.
{"formula": "Li2RuO4", "space_group": "P4_122", "property": "plasma frequency and Fermi velocity", "method": {"name": "r²SCAN", "program": "The DFT code and BoltzTraP2 26.3.1", "known_error": "In our tests on 28 metals, its plasma frequencies missed the measured ones by 13% in the median and were mostly too high, most of all in the magnets Fe and FeSn, at 1.7 and 2.6 times the measured."}, "notes": ["BoltzTraP2 interpolated the bands from 189 irreducible k-points. The sums over the Fermi surface are at 300 K, without spin–orbit coupling. The plasma frequency is Drude's, unscreened. All electrons are taken to have one mean free path λ, which isn't calculated. Correlations that make electrons heavier are left out.", "These are the figures of the magnetic order that is given, and can change much with that order.", "The remaining notes are on the crystal's structure and ground state.", "Without a U, r²SCAN can turn an insulating oxide or halide with moments into a metal.", "r²SCAN can give a metal moments that are too large, or that the real one lacks, and can choose the wrong order."], "caution": "Some of these results are doubtful; see the notes after them.", "values": {"plasma_frequency_eV": 0.63, "rms_fermi_velocity_1e5_m_per_s": 0.96, "resistivity_times_mean_free_path_1e-16_ohm_m2": 134, "lowest_plasma_frequency_eV": 0.5, "highest_plasma_frequency_eV": 0.82, "resistivity_times_mean_free_path_along_best_axis_1e-16_ohm_m2": 85.7, "resistivity_times_mean_free_path_along_worst_axis_1e-16_ohm_m2": 187, "spin_polarisation_of_current_percent": 100}, "structure": {"cell": {"a": 5.953, "c": 8.187}, "sites": [["Li", "4a", 0, 0.2354, 0], ["Li", "4c", 0.2585, 0.2585, 0.375], ["Ru", "4b", 0.5, 0.2238, 0], ["O", "8d", 0.0291, 0.2693, 0.7399], ["O", "8d", 0.2714, 0.4816, 0.9801]], "relaxed_in": "r²SCAN", "starting_structure": "a calculated one from the Alexandria database"}, "ground_state": {"method": "r²SCAN", "program": "dft", "energy_above_hull_meV_per_atom": 44, "magnetic_order": "ferromagnetic"}, "notes_on_the_results": {"notes": ["The plasma frequency is 0.50 eV in the ab plane and 0.82 along c, with a root mean square of 0.63.", "The resistivity times λ is 187 × 10⁻¹⁶ Ω m² in the ab plane and 85.7 along c, with a harmonic mean of 134.", "The mean plasma frequency is 0.63 eV for the majority spin and 0.00 eV for the minority spin, which add in squares. In these sums the two spins have 0.17 and 0.00 states per eV and atom. With one relaxation time, the current's spin polarisation is 100%, in favour of the majority spin.", "In this method it has few carriers, whose number rests on a slight overlap of the bands, so these figures are only rough.", "The remaining notes are on the crystal's structure and ground state.", "The ground state leaves out spin–orbit coupling, which is strong on Ru, and can change or remove the moments, and with them the order and any gap."]}, "run_times": {"this_property": ["r²SCAN single point with band energies, 5 runs (28 atoms, 294 k-points, spin-polarised): from 26 s (bands at 84 k-points) to 3.1 min (bands at 320 k-points) on 16 vCPUs, summing to 7.4 min.", "BoltzTraP2, band interpolation and Boltzmann transport, 3 runs (28 atoms, 12 bands): from 4 s (84 irreducible k-points) to 5 s (189 irreducible k-points) on 4 vCPUs (AMD EPYC), summing to 14 s.", "Together these used 2.0 vCPU-hours."]}}